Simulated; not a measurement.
{"formula": "Sr6P3S", "space_group": "P2_1/c", "property": "orbital make-up of the electronic states", "method": {"name": "r²SCAN+rVV10, with Löwdin's projections of the states", "program": "our DFT code", "known_error": "In our tests on 61 crystals, our DFT code and VASP agreed within 0.05 eV on a centre and 1 point on a share nine times in ten, but another choice of orbitals often changes a share by 10 to 60% of itself, and typically moves a centre by 0.1 eV, or by 0.3 for an early metal's d and 0.7 for a metal's p."}, "notes": ["Our DFT code projects the states on free atoms' orbitals, made orthogonal by Löwdin's method, and our own script averages over energy, so counts and shares are approximate.", "A shell's centre is the mean energy of the middle 80% of its filled states, over all its element's atoms, and its marks are the means around their 10% and 90% points. Its count includes its share of the bonds, so a formally empty shell has one too.", "Energies are from the Fermi level, and states are counted down to −17 eV. A shell may have gaps between its marks, so its centre is a mean and needn't be a level. Weight in a distant band can pull a mark far out, and the centre too.", "Densities of states are of both spins, and are converged to about 5%, except beside narrow peaks and in dips. Those at the Fermi level are averaged over about 0.1 eV, so beside a steep edge they take in its tail.", "The rest of the states lies in shells that aren't named, such as most elements' outer s, or in no orbital, as between the atoms. Most metals' empty p shells aren't projected on, so their neighbours' counts and shares take in part of that weight.", "The empty d shell of Sr is projected on for the shares, and not for the counts.", "The d shell of Sr is wide enough to take in part of the neighbours' states, so its weight at the Fermi level can be too high."], "caution": "The crystal's structure or ground state is in some doubt; see the notes after the results.", "structure": {"cell": {"a": 7.319, "b": 8.078, "c": 12.961, "beta": 123.58}, "sites": [["Sr", "4e", 0.0937, 0.0686, 0.2494], ["Sr", "4e", 0.2608, 0.69, 0.0795], ["Sr", "4e", 0.3977, 0.1854, 0.0781], ["P", "2a", 0, 0, 0], ["P", "4e", 0.2948, 0.0945, 0.7503], ["S", "2d", 0.5, 0, 0.5]], "relaxed_in": "r²SCAN+rVV10", "starting_structure": "a calculated one from the Alexandria database"}, "values": {"filled_shells": {"P 3p": {"electrons_per_atom": 4.9, "centre_eV": -2.25, "lower_mark_eV": -2.9, "upper_mark_eV": -1.7}, "S 3p": {"electrons_per_atom": 5.4, "centre_eV": -4.31, "lower_mark_eV": -4.4, "upper_mark_eV": -3.4}}, "states_at_the_fermi_level_per_eV_per_atom": 0.22, "mean_states_per_eV_per_atom_in_ranges_from_the_fermi_level": {"−1.5 to 0 eV": 0.067, "−0.3 to 0 eV": 0.3, "0 to 0.3 eV": 0.21, "0 to 1.5 eV": 0.59}, "shares_at_the_fermi_level_percent": {"Sr 4d": 68, "P 3p": 7, "S 3p": 1, "the rest": 23}, "states_at_the_fermi_level_per_eV_per_atom_of_its_element": {"Sr 4d": 0.25, "P 3p": 0.053, "S 3p": 0.02}}, "ground_state": {"method": "r²SCAN+rVV10", "program": "our DFT code", "energy_above_hull_meV_per_atom": 115, "magnetic_order": "ferromagnetic", "kind_of_order_is_decided_in_this_method": false}, "notes_on_the_results": {"notes": ["Within 1.5 eV of the Fermi level the density of states, per eV and atom and averaged over about 0.1 eV, is highest (0.99) at the upper end of that range. Unaveraged, it is under 0.002, as in a gap or a very light band, from about −1.46 to −0.76 eV.", "The remaining notes are on the crystal's structure and ground state.", "The magnetic order is undecided, since a rougher run with opposed spins, which are slight within the atomic spheres, ended near or below parallel spins and wasn't followed up. DFT often gives a metal weak moments that the real one lacks, so this one's may not be real."]}, "run_times": {"this_property": ["Our DFT code, r²SCAN+rVV10 single point with density of states, 2 runs (20 atoms, 100 k-points, 432-point k-mesh for the density of states, spin-polarised): 3.0 to 3.2 min each on 16 vCPUs (AMD EPYC).", "Of these, the runs added for the analysis of the shells (methods run: r²SCAN+rVV10) used 49 vCPU-minutes.", "Of these, the runs added for the analysis of the Fermi level (methods run: r²SCAN+rVV10) used 51 vCPU-minutes.", "A calculation may also rest on runs that weren't added for it."]}}